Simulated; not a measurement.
{"formula": "Ca2CuAu4Ga3", "space_group": "P-4m2", "property": "Mössbauer parameters", "of": {"nucleus": "197Au"}, "method": {"name": "r²SCAN", "program": "dft", "known_error": "Those of linear gold(I) were 11 to 38% too small, and those of square-planar gold(III) up to 1.9 mm/s off, most of all where the measured one is near zero."}, "notes": ["Spin–orbit coupling is left out, which can move the gradients at and beside Au. In our tests it moved some heavy elements' by next to nothing, and Bi's in Bi₂Se₃ by over half.", "The line was fitted to shifts from −1.47 to +2.45 mm/s, so one outside that range may be further off."], "caution": "Some of these results are doubtful; see the notes after them.", "structure": {"cell": {"a": 4.371, "c": 10.462}, "sites": [["Ca", "2g", 0, 0.5, 0.2464], ["Cu", "1a", 0, 0, 0], ["Au", "1c", 0.5, 0.5, 0.5], ["Au", "1d", 0, 0, 0.5], ["Au", "2g", 0, 0.5, 0.8696], ["Ga", "1b", 0.5, 0.5, 0], ["Ga", "2g", 0, 0.5, 0.6316]], "relaxed_in": "r²SCAN", "starting_structure": "a calculated one from the Alexandria database"}, "values": {"sites": {"Au1": {"isomer_shift_mm_per_s": null, "quadrupole_splitting_mm_per_s": 0.36, "Vzz_1e21_V_per_m2": 3.41, "asymmetry": 0, "Vzz_axis": "along c"}, "Au2": {"isomer_shift_mm_per_s": null, "quadrupole_splitting_mm_per_s": 0.26, "Vzz_1e21_V_per_m2": 2.43, "asymmetry": 0, "Vzz_axis": "along c"}, "Au3": {"isomer_shift_mm_per_s": null, "quadrupole_splitting_mm_per_s": 1.04, "Vzz_1e21_V_per_m2": 9.78, "asymmetry": 0.13, "Vzz_axis": "at right angles to c"}}}, "ground_state": {"method": "r²SCAN", "program": "dft", "energy_above_hull_meV_per_atom": 39, "magnetic_order": "none"}, "notes_on_the_results": {"notes": ["The parameters are for atoms at rest. Velocities are for the γ ray of 77.3 keV. The splitting has the sign of eQVzz, for the ground level's tabulated quadrupole moment Q of +547 mb (Stone, IAEA, INDC(NDS)-0833, 2021). A site's number counts its element's sites in the structure's order.", "At Au1 the isomer shift comes out as +3.42 mm/s.", "At Au1, a coarser mesh of k-points changes the quadrupole splitting by 0.03 mm/s.", "At Au2 the isomer shift comes out as +3.35 mm/s.", "At Au3 the isomer shift comes out as +5.06 mm/s.", "By Löwdin's projections in the DFT code, Au1's d orbitals hold 9.61 electrons, and dxy + dx²−y² − (dxz + dyz)/2 − dz² is 0.00, with z along the axis of Vzz; Au2's d orbitals hold 9.61 electrons, and dxy + dx²−y² − (dxz + dyz)/2 − dz² is +0.01, with z along the axis of Vzz; Au3's d orbitals hold 9.62 electrons, and dxy + dx²−y² − (dxz + dyz)/2 − dz² is −0.06, with z along the axis of Vzz. These counts move charge from anions to cations, so they compare only between sites with like neighbours, and to about 0.03 electron. A positive imbalance makes Vzz more positive, but uneven p orbitals, which aren't counted, often outweigh it.", "The isomer shift is against a source in Pt, from the density at the nucleus by a straight line that is fitted to the measured shifts of 12 sites. It misses those by nearly a fifth of their range, so the shift isn't given as a value."]}, "run_times": {"this_property": ["r²SCAN single point with electric field gradients (10 atoms, 1,960 k-points): 5.1 min on 4 vCPUs (Intel Xeon).", "r²SCAN single point with electric field gradients on a coarser k-mesh as a check (10 atoms, 968 k-points): 37 s on 4 vCPUs (Intel Xeon).", "r²SCAN single point (10 atoms, 432 k-points): 42 s on 4 vCPUs (AMD EPYC).", "Together these used 26 vCPU-minutes."]}}